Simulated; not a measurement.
{"formula": "CuC10N2H6Br6", "space_group": "P-1", "property": "refractive index and optical absorption", "method": {"name": "r²SCAN+rVV10 by independent particles, moved to HSE06's gap, without excitons, local fields, phonons or spin–orbit coupling", "program": "dft", "known_error": "We have no test on magnets, and in our tests on 54 other crystals with direct gaps over 1.2 eV, it missed the refractive index measured below the gap by 3% on average."}, "notes": ["In a magnet one shift for all transitions is crude, and those within an ion's own shell, which colour many such crystals, are missing. Local fields, which are strong in a molecule or a molecular ion, would lower the index most along its bonds, and can halve the birefringence.", "The onsets share the error of HSE06's gap. In our tests on 44 magnetic insulators of 3d metals, HSE06 missed the measured gap, mostly an edge of absorption, by 0.7 eV on average, and was usually too wide.", "Coordinates of k are in the reciprocal axes of the conventional cell.", "The remaining notes are on the crystal's structure and ground state.", "r²SCAN binds monovalent Cu in halides too weakly against divalent Cu and the metal, by 0.3 to 0.5 eV for each Cu atom in our tests against measurement. So it makes the real CuCl, CuBr and CuI unstable, and halides with less Cu too stable.", "Without a U, the gap in r²SCAN+rVV10 of a compound with moments on an open d shell can be several times too narrow.", "r²SCAN+rVV10 can choose the wrong magnetic order, or give one to a crystal that really has none."], "caution": "The crystal's structure or ground state is in some doubt; see the notes after the results.", "structure": {"cell": {"a": 6.276, "b": 7.977, "c": 8.437, "alpha": 105.92, "beta": 94.64, "gamma": 103.35}, "sites": [["Cu", "1a", 0, 0, 0], ["C", "2i", 0.0617, 0.8048, 0.408], ["C", "2i", 0.0946, 0.89, 0.2861], ["C", "2i", 0.1469, 0.306, 0.5994], ["C", "2i", 0.2691, 0.2314, 0.8421], ["C", "2i", 0.3132, 0.3235, 0.7265], ["N", "2i", 0.0655, 0.1275, 0.8353], ["H", "2i", 0.1781, 0.3753, 0.5064], ["H", "2i", 0.1945, 0.8238, 0.5065], ["H", "2i", 0.3954, 0.2391, 0.9412], ["Br", "2i", 0.1307, 0.7502, 0.8339], ["Br", "2i", 0.3733, 0.0405, 0.2816], ["Br", "2i", 0.3977, 0.5298, 0.2536]], "relaxed_in": "r²SCAN+rVV10", "starting_structure": "a measured one from the Crystallography Open Database"}, "values": {"refractive_index_at_long_wavelengths": 1.89, "electronic_permittivity": 3.58, "refractive_index_at_589_nm": 1.96, "refractive_index_at_589_nm_by_polarisation": {"at 44° from b": 1.81, "at 31° from c": 1.89, "at 36° from a": 2.15}, "birefringence_at_long_wavelengths": 0.329, "birefringence_at_589_nm": 0.337, "abbe_number": 17, "onset_of_direct_absorption_at_1_per_μm_eV": 3.12, "onset_above_band_gap_eV": 0.34, "onset_of_direct_absorption_at_10_per_μm_eV": 3.87, "direct_absorption_at_589_nm_per_μm": 0, "efficiency_of_an_ideal_solar_cell_0.5_μm_thick_by_direct_absorption_percent": 2.8}, "ground_state": {"method": "r²SCAN+rVV10", "program": "dft", "energy_above_hull_meV_per_atom": 269, "magnetic_order": "ferromagnetic", "kind_of_order_is_decided_in_this_method": false}, "notes_on_the_results": {"notes": ["Every transition is moved up by 1.19 eV, which makes the least direct gap 2.99 eV, as in HSE06. The band gap in HSE06 is 2.78 eV, and without a phonon or the flip of a spin nothing is absorbed between the two.", "The transition across r²SCAN+rVV10's least direct gap, at a point near k = (−0.04, 0.4, 0.33), is weak: its Kane energy 2|p|²/m is 0.02 eV, as a mean over polarisations. The first transition at that point whose mean Kane energy is 1 eV or more lies 0.91 eV higher.", "Some polarisation reaches 1 per μm at 3.05 eV, and at 3.19 eV all of them do, a spread of 0.14 eV. The first polarisation lies at 47° from b and the last at 32° from a, 84° apart.", "Up to 10 eV, the mean ε₂, smoothed by 0.1 eV, has 5 peaks, of which the lowest in energy and the most prominent are 0.26 at 3.3 eV, 2.2 at 4.0 eV, 5.0 at 5.8 eV and 2.5 at 8.1 eV.", "Sunlight (AM1.5G) offers 3.3 mA/cm² above the band gap of 2.78 eV, of which a film 500 nm thick on a mirror, with no reflection at its front, absorbs 1.2 by direct transitions. With only the radiative loss of a perfect absorber with that gap, a film's efficiency would be 2.8%.", "The remaining notes are on the crystal's structure and ground state.", "The magnetic order is undecided, since the lowest states are too close to rank with confidence."]}, "run_times": {"this_property": ["HSE06 single point with band energies (25 atoms, 24 k-points, bands at 7 k-points, spin-polarised): 60 s on 16 vCPUs (AMD EPYC).", "r²SCAN+rVV10 single point with independent-particle optics (25 atoms, 120 k-points, 60-point k-mesh for the optics, 140 bands, k·p interpolation between the k-points, spin-polarised): 56 s on 16 vCPUs (AMD EPYC).", "r²SCAN+rVV10 single point with independent-particle optics (25 atoms, 120 k-points, 1 k-point for the optics, 37 empty bands, spin-polarised): 67 s on 16 vCPUs (AMD EPYC).", "Together these used 49 vCPU-minutes."]}}